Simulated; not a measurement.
{"formula": "C32H16GeI2N8", "space_group": "P-1", "property": "band gap", "method": {"name": "HSE06, without phonons or spin–orbit coupling, but for the values that name the coupling", "program": "dft", "known_error": ""}, "notes": ["The change that spin–orbit coupling makes to the gap is from HSE06 made self-consistent with it."], "structure": {"cell": {"a": 7.377, "b": 8.567, "c": 11.4, "alpha": 72.72, "beta": 77.59, "gamma": 86.34}, "sites": [["Ge", "1a", 0, 0, 0], ["C", "2i", 0.0033, 0.2176, 0.1613], ["C", "2i", 0.0267, 0.67, 0.6481], ["C", "2i", 0.061, 0.7785, 0.7105], ["C", "2i", 0.1055, 0.7063, 0.5208], ["C", "2i", 0.1736, 0.9166, 0.6481], ["C", "2i", 0.1786, 0.0021, 0.7391], ["C", "2i", 0.1891, 0.3136, 0.9633], ["C", "2i", 0.2175, 0.845, 0.4583], ["C", "2i", 0.254, 0.9515, 0.5212], ["C", "2i", 0.2626, 0.2237, 0.7929], ["C", "2i", 0.3155, 0.4315, 0.8693], ["C", "2i", 0.3614, 0.3747, 0.7634], ["C", "2i", 0.3934, 0.574, 0.8711], ["C", "2i", 0.4374, 0.399, 0.3425], ["C", "2i", 0.4868, 0.4572, 0.6569], ["C", "2i", 0.4832, 0.3416, 0.2365], ["N", "2i", 0.0717, 0.9177, 0.8525], ["N", "2i", 0.1184, 0.3259, 0.0764], ["N", "2i", 0.1617, 0.19, 0.9141], ["N", "2i", 0.2698, 0.1397, 0.7122], ["H", "2i", 0.0588, 0.4375, 0.3024], ["H", "2i", 0.0814, 0.6267, 0.4673], ["H", "2i", 0.2761, 0.8683, 0.3589], ["H", "2i", 0.3417, 0.0578, 0.4738], ["H", "2i", 0.3397, 0.3312, 0.4249], ["H", "2i", 0.3594, 0.6173, 0.9533], ["H", "2i", 0.4195, 0.2303, 0.2377], ["H", "2i", 0.4746, 0.5921, 0.422], ["I", "2i", 0.2767, 0.8341, 0.1047]], "relaxed_in": "r²SCAN+rVV10", "starting_structure": "a measured one from the Crystallography Open Database"}, "values": {"band_gap_eV": 1.4, "gap_type": "direct", "valence_top_at": "Γ", "conduction_bottom_at": "Γ", "least_direct_gap_eV": 1.4, "band_gap_with_spin_orbit_eV": 1.4, "least_direct_gap_with_spin_orbit_eV": 1.4}, "ground_state": {"method": "r²SCAN+rVV10", "program": "dft", "energy_above_hull_meV_per_atom": 220, "band_gap_eV": 1.16, "band_gap_with_spin_orbit_eV": 1.16, "magnetic_order": "none"}, "run_times": {"this_property": ["HSE06 single point with band energies (59 atoms, 18 k-points, bands at 6 k-points): 72 s on 32 vCPUs (Intel Xeon).", "HSE06 single point (59 atoms, 8 k-points): 14 s on 32 vCPUs (AMD EPYC).", "HSE06+SOC single point (59 atoms, 8 k-points): 2.8 min on 32 vCPUs (Intel Xeon).", "Together these used 2.2 vCPU-hours."]}}